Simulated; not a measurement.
{"series": "Hf adatoms on faces of Ni", "what_changes": "the face", "about": "These values are gathered from the members' own records, and the series may have further members that aren't given here. A pair of members is compared in the methods that have both. The methods disagree on it if two put it in opposite orders, each by more than any stated margin, and it's otherwise too close to tell if one is within that margin. Signs are counted likewise. A percentage is null where the mean size is within the margin. Agreement between methods doesn't show that they're right.", "quantities": [{"quantity": "barrier for hopping, in the easiest direction, in eV", "methods_and_checks": ["Plane-wave PAW in the DFT code. Sites and paths were searched on a learned potential that was corrected to each member's first method, and were converged in every semilocal one, while any hybrid's values are single points. A barrier for hopping is the highest saddle on the lowest route that was found from the adatom's lowest site to a copy of it, less that site's energy. On flat faces, mostly of metals, r²SCAN+rVV10's barriers have a median error of 26% against 87 measurements, which misses our mark of 20%."], "members": [{"member": "Ni(100)", "RPBE": 0.678, "r²SCAN+rVV10": 0.632}, {"member": "Ni(111)", "RPBE": 0.105, "r²SCAN+rVV10": 0.12}], "agreement": {"margin": 0.02, "r²SCAN+rVV10 against RPBE": {"on_each_member's_sign": {"agree": 2, "disagree": 0}, "on_each_pair's_order": {"agree": 1, "disagree": 0}, "mean_difference": -0.0155, "mean_absolute_difference_as_percent_of_the_mean_size": 7.8, "mean_absolute_difference_in_changes_between_members_as_percent_of_their_mean_size": 10.6}}}, {"quantity": "adsorption energy, in eV", "methods_and_checks": ["Plane-wave PAW in the DFT code. Sites and paths were searched on a learned potential that was corrected to each member's first method, and were converged in every semilocal one, while any hybrid's values are single points. An adsorption energy is from the clean slab and the free atom, and is negative where the atom binds. Against 26 measured adsorption energies of metal atoms, nearly all on metals, r²SCAN+rVV10's median error is 26% (0.53 eV; always guessing the measured median gives 15%), and it binds too strongly in 21. That misses our mark of 10%."], "members": [{"member": "Ni(100)", "RPBE": -6.217, "r²SCAN+rVV10": -7.035}, {"member": "Ni(111)", "RPBE": -5.911, "r²SCAN+rVV10": -6.633}], "agreement": {"margin": 0.02, "r²SCAN+rVV10 against RPBE": {"on_each_member's_sign": {"agree": 2, "disagree": 0}, "on_each_pair's_order": {"agree": 1, "disagree": 0}, "mean_difference": -0.77, "mean_absolute_difference_as_percent_of_the_mean_size": 12.7, "mean_absolute_difference_in_changes_between_members_as_percent_of_their_mean_size": 31.4}}}]}